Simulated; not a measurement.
{"what": "The passage of one Cs atom through monolayer h-BN with a Stone–Wales defect.", "series": ["Metals through monolayer h-BN with a Stone–Wales defect (the metal changes)", "Cs through openings in monolayer h-BN (the opening changes)", "Cs through sheets with a Stone–Wales defect (the sheet changes)"], "method": "Plane-wave PAW DFT in our DFT code, with a smooth cutoff about 510 eV, Gaussian smearing of 0.01 eV, a dipole correction and a search for lower electronic states at each minimum and top. Structures, and every value that names no other method, are from r²SCAN+rVV10 on Γ alone, at its own lattice constant. The values of HSE06+rVV10, rev-vdW-DF2, RPBE are single points at those structures, and not their own minima or saddles. HSE06's rVV10 has our DFT code's own fitted damping. RPBE has no dispersion. The periodic cell is neutral, with one guest, and the sheet free-standing, with no substrate, metal film or field. Energies are static, with no zero-point or thermal terms, and with collinear spin and no spin–orbit coupling.", "search": "The learned potential PET-MAD-S 1.6 proposed the structures: it dropped the atom on up to ten spots of each face (or of one, where they're alike) and put it at 16 random places in the sheet, all within 2.5 Å of the defect's middle, and relaxed 7 ways through, of which 3 had their minima relaxed in DFT. The minima and tops given here were then relaxed in r²SCAN+rVV10, with every atom free and the cell fixed, the tops by a climbing elastic band. The atom was also dropped into the widest channel in r²SCAN+rVV10 itself. The path is the lowest over all those hops, which may be joined through copies by symmetry. Hops that looked far lower than the highest weren't climbed. No path was tried on which the atom stays behind in place of one of the sheet's, so a lower route may exist.", "lab_check": "The barriers are unchecked, as we found no measured one for a metal's passage through a known opening. Against related measurements, mostly on supported sheets or bulk crystals, r²SCAN+rVV10 missed two of our marks. Taking a top under the free atom's energy plus 0.3 eV as passable, it gave 4 of 5 reported outcomes (3 of them inferred with DFT's help), but not the only one that was blocked, Au at bilayer silica. For K on graphene it gave a binding 46% (0.46 eV) stronger, and a height just over 7% lower, than those on graphite, against marks of 25% and 7%. It met our marks on 6 bond lengths in graphene's holes (1.2% off on average; 4 are EXAFS fits of N-doped carbon powders) and on adatoms' sites and magnetism (5 of 6 right, but not Co's site).", "known_errors": "The search can miss a lower path or minimum. A second one, with other random starts and twice the effort, moved 5 of 58 random cases' barriers by over 0.1 eV: one down by 0.4 eV (53%), and four up by 8 to 14%. Another learned potential led DFT to a barrier over 0.1 eV lower in 2 of 27 (by 4 to 5%), and to such a deeper minimum in 1 of 28 (by 7% of its binding). Cells about twice as large moved 10 barriers by 0.05 eV on average (1.5% of their mean, but 45% of the smallest), and their binding energies by up to 7%, though the cases that depend most on the k-mesh weren't among them. In 4 cases VASP, on the same structures, differed by up to 0.02 eV in the barrier (at most 8%) and up to 0.13 eV in the binding energy (29% of that one).", "definitions": "A minimum counts if the guest has pulled none of the sheet's atoms from its place and lies within 3.3 Å of the defect's axis, or else only where no other was found. A landing is the lowest such one that an atom dropped from that side relaxed into, which can lie within the sheet, or at which the proposed paths stopped at over 0.5 Å from the middle on that side, if the way from there has the same top. A barrier is the path's top over that landing, so it leaves out the energy to get away again afterwards. The binding energy is the free atom's and the empty sheet's, less that of the deepest minimum that counts, which needn't lie on the path. A height is over the sheet's middle plane, as that lies about the atom. The solid metal is bcc Cs.", "empty_sheet": {"cell": "B36N36", "unstrained_lattice_constant_A": 2.499, "faces_are_alike": false, "widest_straight_channel_radius_to_the_nuclei_A": 1.52, "buckling_A": 1.64, "cell_moment_muB": {"r²SCAN+rVV10": 0.0, "HSE06+rVV10": 0.0, "rev-vdW-DF2": 0.0, "RPBE": 0.0}, "highest_filled_and_lowest_empty_level_from_the_upper_vacuum_eV": {"r²SCAN+rVV10": [-5.66, -1.74], "HSE06+rVV10": [-6.22, -1.52]}, "about": "This is the lowest form that was found from starts near the plain cut. One whose atoms have hopped to other sites could be lower.", "largest_move_as_the_opening_relaxed_A": 0.89}, "free_atom_moment_muB": {"r²SCAN+rVV10": 1.0, "HSE06+rVV10": 1.0, "rev-vdW-DF2": 1.0, "RPBE": 1.0}, "outcome": "In the atom's deepest minimum the rotated bond has turned back, so the defect is gone, which gains the sheet alone 7.2 eV in r²SCAN+rVV10. The lowest path that was found goes by way of that healed sheet, so its top is no barrier for passing through the defect, and neither that nor a binding energy is given.", "landing_from_above": {"height_A": 3.41, "nearest_neighbours_A": {"N": [3.69, 3.7, 3.7], "B": [3.71, 3.71, 3.73]}, "guest_hirshfeld_moment_muB": 0.73, "guest_bader_charge_e": 0.19, "sheet_bonds_opened": ["B–B from 1.69 to 2.50 Å", "N–N from 1.45 to 2.50 Å"], "sheet_bonds_made": ["B–N from 2.47 to 1.44 Å", "B–N from 2.64 to 1.45 Å"], "largest_move_of_a_sheet_atom_A": 1.05, "cell_moment_muB": {"r²SCAN+rVV10": 1.0, "HSE06+rVV10": 1.0, "rev-vdW-DF2": 1.0, "RPBE": 1.0}, "highest_filled_and_lowest_empty_level_from_the_upper_vacuum_eV": {"r²SCAN+rVV10": [-2.33, -1.59], "HSE06+rVV10": [-2.35, -1.77]}}, "landing_from_below": {"height_A": -3.41, "nearest_neighbours_A": {"N": [3.69, 3.69, 3.71], "B": [3.71, 3.72, 3.72]}, "guest_hirshfeld_moment_muB": 0.73, "guest_bader_charge_e": 0.19, "sheet_bonds_opened": ["B–B from 1.69 to 2.51 Å", "N–N from 1.45 to 2.50 Å"], "sheet_bonds_made": ["B–N from 2.47 to 1.44 Å", "B–N from 2.64 to 1.44 Å"], "largest_move_of_a_sheet_atom_A": 1.05, "cell_moment_muB": {"r²SCAN+rVV10": 1.0, "HSE06+rVV10": 1.0, "rev-vdW-DF2": 1.0, "RPBE": 1.0}, "highest_filled_and_lowest_empty_level_from_the_upper_vacuum_eV": {"r²SCAN+rVV10": [-2.07, -1.33], "HSE06+rVV10": [-2.15, -1.57]}}, "top_of_the_path": {"height_A": -0.11, "nearest_neighbours_A": {"B": [2.43, 2.61, 2.69, 2.84, 3.23], "N": [2.49, 2.79, 2.8, 2.82, 2.9, 3.09, 3.09]}, "guest_hirshfeld_moment_muB": 0.12, "guest_bader_charge_e": 0.77, "sheet_bonds_opened": ["N–N from 1.45 to 3.91 Å", "B–N from 1.47 to 4.74 Å"], "sheet_bonds_made": ["B–N from 2.64 to 1.53 Å"], "largest_move_of_a_sheet_atom_A": 3.28, "cell_moment_muB": {"r²SCAN+rVV10": 1.0, "HSE06+rVV10": 1.0, "rev-vdW-DF2": 1.0, "RPBE": 1.0}, "highest_filled_and_lowest_empty_level_from_the_upper_vacuum_eV": {"r²SCAN+rVV10": [-4.28, -2.41], "HSE06+rVV10": [-4.72, -2.21]}, "energy_of_bending_the_sheet_alone_eV": 7.03}, "path": {"about": "From above to below, in r²SCAN+rVV10. Energies count from the landing from above, and the images' include the smearing's entropy.", "steps": [{"minimum_eV": 0.0, "height_A": 3.41, "nearest_neighbours_A": {"N": [3.69, 3.7, 3.7], "B": [3.71, 3.71, 3.73]}}, {"hop": "climbed", "top_eV": 13.61, "images_height_A": [3.41, 3.39, 2.88, 2.44, -0.11, -2.8, -2.74, -3.25, -3.41], "images_eV": [0.0, 0.13, 4.3, 9.0, 13.61, 8.4, 4.13, 0.17, 0.0], "images_cell_moment_muB": [1.0, 1.0, 1.0, 1.0, 1.0, 1.0, 1.0, 1.0, 1.0]}, {"minimum_eV": 0.0, "height_A": -3.41, "nearest_neighbours_A": {"N": [3.69, 3.69, 3.71], "B": [3.71, 3.72, 3.72]}}], "crosses_this_far_from_the_axis_A": 1.6, "higher_paths_tops_eV": [14.63]}, "structures": {"about": "Cartesian positions in Å, from r²SCAN+rVV10, of the guest and of 24 of the sheet's atoms about its way.", "cell": [[14.996, 0.0, 0.0], [-7.498, 12.987, 0.0], [0.0, 0.0, 14.0]], "empty": ["B -0.38 -0.44 -0.41", "N 0.29 0.62 0.12", "B -1.72 2.45 0.18", "N -0.36 1.90 0.38", "N -1.79 3.93 0.28", "B 0.43 -1.92 -0.59", "N 1.75 -2.51 -0.36", "B 1.76 0.66 0.34", "N 2.94 -0.26 0.14", "B 0.75 2.72 0.72", "N 1.98 1.99 0.79", "B -0.60 4.75 0.47", "N 0.67 4.13 0.76", "B 2.96 -1.73 -0.09", "N -4.33 -0.40 -0.32", "B -4.41 -1.85 -0.41", "N -3.21 -2.63 -0.62", "B -3.01 0.27 -0.32", "N -1.82 -0.55 -0.58", "B -4.26 2.45 -0.03", "N -2.97 1.72 -0.06", "B -0.67 -4.13 -0.63", "B -1.95 -1.98 -0.74", "N -0.71 -2.74 -0.86"], "landing_from_above": ["Cs -1.88 1.06 3.40", "B -0.62 0.36 -0.02", "N 0.62 -0.36 -0.02", "B -1.87 2.53 -0.02", "N -0.63 1.80 0.00", "N -1.87 3.97 -0.01", "B 0.63 -1.81 -0.01", "N 1.87 -2.53 0.00", "B 1.88 0.36 -0.01", "N 3.12 -0.36 0.00", "B 0.63 2.53 0.00", "N 1.87 1.80 0.00", "B -0.62 4.69 -0.01", "N 0.63 3.97 0.00", "B 3.12 -1.80 0.00", "N -4.37 -0.36 -0.01", "B -4.37 -1.81 -0.01", "N -3.12 -2.53 -0.01", "B -3.13 0.36 -0.02", "N -1.87 -0.36 0.00", "B -4.38 2.53 0.00", "N -3.12 1.80 0.00", "B -0.62 -3.97 0.00", "B -1.87 -1.81 0.00", "N -0.62 -2.53 -0.01"], "landing_from_below": ["Cs -0.63 -1.06 -3.40", "B -0.62 0.36 0.02", "N 0.62 -0.36 0.00", "B -1.88 2.53 0.01", "N -0.62 1.80 0.02", "N -1.87 3.97 0.00", "B 0.63 -1.81 0.02", "N 1.87 -2.53 0.02", "B 1.88 0.36 0.00", "N 3.12 -0.36 0.01", "B 0.63 2.53 0.01", "N 1.87 1.80 0.01", "B -0.62 4.69 0.00", "N 0.62 3.97 0.00", "B 3.13 -1.80 0.01", "N -4.37 -0.36 0.01", "B -4.38 -1.80 0.01", "N -3.12 -2.53 0.02", "B -3.13 0.36 0.00", "N -1.87 -0.36 0.00", "B -4.38 2.53 0.00", "N -3.12 1.80 0.01", "B -0.62 -3.97 0.00", "B -1.88 -1.81 0.02", "N -0.62 -2.52 0.00"], "top_of_the_path": ["Cs -1.59 0.20 0.23", "B -0.20 -0.79 2.31", "N 0.85 -0.58 1.42", "B -1.83 2.67 -1.16", "N -0.58 2.02 -1.13", "N -1.90 4.08 -0.80", "B 0.73 -1.97 0.80", "N 1.91 -2.55 0.27", "B 1.86 0.36 0.68", "N 3.11 -0.35 0.43", "B 0.52 2.55 -0.43", "N 1.71 1.75 0.21", "B -0.65 4.75 -0.48", "N 0.59 4.02 -0.27", "B 3.15 -1.79 0.28", "N -4.36 -0.31 -0.42", "B -4.29 -1.71 0.16", "N -3.08 -2.45 0.72", "B -3.46 0.48 -1.29", "N -1.37 -1.31 2.57", "B -4.43 2.61 -0.81", "N -3.22 1.92 -1.23", "B -0.60 -4.01 0.29", "B -1.76 -2.13 1.41", "N -0.54 -2.66 0.75"]}, "run_times": ["relaxation with r²SCAN+rVV10 in our DFT code (2 atoms): 4 s on 8 vCPUs (AMD EPYC).", "starting structures, relaxed by the learned potential PET-MAD-S 1.6 (72 atoms): 128 s on 4 vCPUs (AMD EPYC).", "r²SCAN+rVV10 relaxations in our DFT code, with searches for lower electronic states, 17 runs (72 to 73 atoms): 30 to 369 s each on 16 vCPUs (AMD EPYC, Intel Xeon).", "a search for resting places and paths, by the learned potential PET-MAD-S 1.6 (73 atoms): 1,767 s on 8 vCPUs (AMD EPYC).", "r²SCAN+rVV10 climbing elastic band in our DFT code, with a search for lower electronic states at its top, 3 runs (73 atoms): 1,872 to 1,960 s each on 16 vCPUs (AMD EPYC, Intel Xeon).", "single points in our DFT code, with searches for lower electronic states, by r²SCAN+rVV10, rev-vdW-DF2, RPBE, 5 runs (1 to 73 atoms): 46 to 171 s each on 16 vCPUs (AMD EPYC, AMD EPYC 9755).", "HSE06+rVV10 single point in our DFT code, started from r²SCAN+rVV10's, with searches for lower electronic states, 3 runs (73 atoms): 17 to 26 s each on one H100.", "single points in our DFT code, with searches for lower electronic states, by r²SCAN+rVV10 (72 atoms): 115 s on 16 vCPUs (Intel Xeon).", "HSE06+rVV10 single point in our DFT code, started from r²SCAN+rVV10's, with searches for lower electronic states, 2 runs (1 to 72 atoms): 12 to 19 s each on one H200.", "r²SCAN+rVV10 relaxation of the solid metal in our DFT code (1 atoms): 27 s on 8 vCPUs (AMD EPYC)."]}